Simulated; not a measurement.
{"title": "Selective deposition: the packing of a layer of Hacac [acetylacetone (enol)] on bare Mo(110)", "series": [{"series": "Selective deposition: a layer of Hacac [acetylacetone (enol)] on each surface", "what_changes": "the surface"}, {"series": "Selective deposition: a layer of each inhibitor on bare Mo(110)", "what_changes": "the inhibitor"}], "layer": "a layer of C₅H₇O₂ from Hacac, held by C–Mo and O–Mo bonds", "equation": "Hacac → C₅H₇O₂* + ½ H₂", "notation": "A star marks what is bound to the surface.", "method": {"slab": "The slab was cut from the bulk crystal, with 4 atomic layers. The lowest 2 are held at the bulk's places. Its pattern was then repeated in a wider cell. For this record DFT relaxed all but the 44 held atoms of the slab's 88 (Mo₈₈), in a periodic cell of 12.96 by 13.34 Å at 117° (1.54 nm²) that is 27.5 Å high.", "dft": "Plane-wave PAW DFT, with a cutoff of 540 eV (around which the plane waves fade out), a 2×2 mesh of k-points shifted from Γ by 0.5 and 0.5 of a step, Gaussian smearing of 0.2 eV and a dipole correction. Each gas is one molecule in a box, at the same cutoff. Structures were converged on r²SCAN+rVV10's own forces, nearly always to 0.04 eV/Å, and to 0.1 unless a doubt says otherwise, by our optimiser, in which a learned potential only chooses the next point. Each energy is then a single point with a search for lower electronic states, magnetic ones included. The values in optB88-vdW, rev-vdW-DF2 and RPBE are such single points on r²SCAN+rVV10's structures, and not those methods' own minima or saddles. RPBE has no dispersion term, so can put a state that dispersion binds, as it does a large adsorbed molecule, far too high.", "form": "Its form is the product of a first reaction on the clean face: scission of its O–H bond. Our rule on r²SCAN+rVV10's rates picked it as the likeliest to last, of the forms that were calculated. The hydrogen that it leaves on the face is taken to go as H₂, with no barrier calculated. The fragment may well go on to lose more, which this layer leaves out.", "search": "Molecules were added one at a time, from 597 starts in all, which the potential PET-MAD (PET-MAD-S 1.6, learned from r²SCAN without spin), with D3(BJ) added, relaxed and ranked. The molecules could change their sites, and evenly spaced starts were tried too. The best were also annealed from 450 K with a second learned potential. At each listed coverage DFT took a few steps from the best few of each search, and relaxed the lowest. A lower packing may exist.", "lower_forms": "In r²SCAN+rVV10, the search for a precursor's reactions on this layer found the cell with 4 molecules 0.24 eV lower and the layer with a hole 0.43 eV lower. In r²SCAN+rVV10, the search for a molecule's loss from this layer found the cell with 5 molecules 0.12 eV lower. DFT relaxed each such form, in which molecules or protons have moved. The energies below are the lowest forms', but the structures, their other properties and the run times are the first search's. RPBE wasn't run on all those forms, so some energies lack it."}, "known_errors": ["This method's transition states missed our check against measurements: r²SCAN+rVV10 put 18 of 19, mostly of small molecules on silicon and metals, lower against the gas than experiments do, and was off by 0.38 eV on average (76% of their mean size, or 3.7 decades in a rate at 250 °C), and rev-vdW-DF2 by 0.30 eV (59%). A second check judged r²SCAN+rVV10's mean errors by pass marks that we fixed beforehand. Its measurements are mostly of small molecules, and its desorptions mostly of weakly bound ones, near 200 K. The 55 free-energy barriers to desorption from metals were 22% off, mostly too high, which passes, but is no better than guessing one value for all (rev-vdW-DF2 was 30% off, mostly too low, and misses). Without Au and Ag r²SCAN+rVV10's error is 32%, which would miss. The 31 on bare oxides and graphite were 18% off, which passes (rev-vdW-DF2 was 29% off, and misses). The 20 prefactors of desorption were 1.5 decades off, mostly too high, which only just passes, but is no better than guessing one value for all. The 16 free-energy barriers to a first reaction on metals were 26% off, mostly too low, which misses (rev-vdW-DF2 was 26% off, mostly too low, and misses). The 14 free-energy barriers to a layer's decomposition on metals were 51% off, mostly too high, which misses, and is no better than guessing one value for all (rev-vdW-DF2 was 50% off, and misses). The worst was four times too high, in a perfect layer that left its fragments no free site, and 3 more layers gave no value. The 10 chances that a precursor reacts at a collision were 4.2 decades off, too high in 8, which misses, and is no better than guessing one value for all (rev-vdW-DF2 was 4.0 decades off, too high in 8, and misses). About half of those references are our estimates from the dose that saturates a face, whereas the calculation is for its best site. The 12 chances that H₂ or CH₄ reacts at a collision with a metal were 1.6 decades off, too high in 12, which passes (rev-vdW-DF2 was 1.0 decades off, too high in 10, and passes). The 43 full layers' densities were 27% off, which misses. On metals the outcome was right for 42 of 43 molecules that react on heating, and 18 of 27 that leave whole, which misses. Another 5 of its slowest cases hadn't ended. No rate was checked for a precursor of Mo, Ru or Hf, on a native oxide, or for any precursor on a layer.", "Of 30 random early layers that were searched again, twice as hard and from another seed, 28 (nine on conductors) were compared in r²SCAN+rVV10, as the other two had since been given another form. The full layer's count changed in 10 (36%), by one molecule in seven and by two in three, so its density is rough. At the same coverage the mean energy of adding moved by 0.05 eV on average (4% of its mean size), either way. The first molecule's moved by over 0.1 eV in five, and by 0.69 eV (32%) at most.", "Every molecule takes one form, that of the first on the clean face, and counts only if it lies about as close to the face as that. Later reactions, such as further bonds to the face or cross-links, are left out, as are the barriers to adding each molecule. The cell holds a whole number of molecules, so the density comes in steps of 0.65 per nm². A real layer has disorder and gaps that so small a cell can't show.", "Energies are electronic ones, extrapolated to no smearing, with no zero-point, thermal or entropy terms and no spin–orbit coupling. They hold for this slab and coverage, and the slab's size wasn't varied for this case.", "These are calculated steps on ideal slabs, and no forecast of whether or where a film grows, even where the methods agree. A rule that we built on such steps called 22 of 50 published cases of selective deposition rightly (44%), where always saying “no selectivity” gets 25."], "doubts": ["Some of these results are doubtful; see the notes after them."], "coverages": {"about": "An energy of adding is the equation's, for each molecule that was added since the row before, and is negative where that is favourable. Heights are those of each molecule's top atom above the clean face's four highest heavy atoms. The hidden share and the widest opening (a circle's diameter) are of the molecules' van der Waals spheres, seen from straight above. The spacing is the mean distance to the nearest molecule's foot. Charges are Bader's, for each molecule's largest fragment. All but the energies are r²SCAN+rVV10's.", "in_order": [{"molecules": 0, "per_nm2": 0.0, "dipole_e_Å": 0.1, "work_function_eV": 4.76}, {"molecules": 1, "per_nm2": 0.7, "energy_of_adding_eV": {"r²SCAN+rVV10": -3.29, "rev-vdW-DF2": -3.01, "optB88-vdW": -2.99, "RPBE": -1.15}, "bonds_to_the_face": {"C–Mo": {"for_each_molecule": 6.0, "mean_Å": 2.43}, "O–Mo": {"for_each_molecule": 4.0, "mean_Å": 2.12}}, "heights_Å": [4.1], "spacing_Å": 13.0, "hidden_share": 0.23, "widest_opening_Å": 8.2, "charge_e": -1.95, "dipole_e_Å": 0.49, "work_function_eV": 4.31}, {"molecules": 2, "per_nm2": 1.3, "bonds_to_the_face": {"C–Mo": {"for_each_molecule": 6.0, "mean_Å": 2.44}, "O–Mo": {"for_each_molecule": 4.0, "mean_Å": 2.13}}, "heights_Å": [4.1, 4.1], "spacing_Å": 5.4, "hidden_share": 0.47, "widest_opening_Å": 5.8, "charge_e": -2.0, "dipole_e_Å": 0.76, "work_function_eV": 3.98}, {"molecules": 3, "per_nm2": 2.0, "bonds_to_the_face": {"C–Mo": {"for_each_molecule": 6.0, "mean_Å": 2.43}, "O–Mo": {"for_each_molecule": 4.0, "mean_Å": 2.14}}, "heights_Å": [4.1, 4.1, 4.1], "spacing_Å": 5.6, "hidden_share": 0.7, "widest_opening_Å": 3.7, "charge_e": -2.02, "dipole_e_Å": 1.0, "work_function_eV": 3.67}, {"molecules": 4, "per_nm2": 2.6, "bonds_to_the_face": {"C–Mo": {"for_each_molecule": 5.5, "mean_Å": 2.4}, "O–Mo": {"for_each_molecule": 4.5, "mean_Å": 2.16}}, "heights_Å": [4.1, 4.1, 4.2, 4.2], "spacing_Å": 5.4, "hidden_share": 0.87, "widest_opening_Å": 1.5, "charge_e": -1.97, "dipole_e_Å": 1.16, "work_function_eV": 3.47}, {"molecules": 5, "is": "the full layer", "bonds_to_the_face": {"C–Mo": {"for_each_molecule": 4.0, "mean_Å": 2.37}, "O–Mo": {"for_each_molecule": 4.6, "mean_Å": 2.19}}, "heights_Å": [4.1, 4.1, 4.1, 4.1, 5.1], "spacing_Å": 4.7, "hidden_share": 0.97, "widest_opening_Å": 0.9, "charge_e": -1.74, "dipole_e_Å": 1.49, "work_function_eV": 3.08}, {"molecules": 6, "per_nm2": 3.9, "is": "one more than the full layer", "energy_of_adding": "In r²SCAN+rVV10 it's -0.04 eV between the first search's packings, and +0.07 between the lowest forms found. What lowered one of the two cells may lower the other too, so it probably lies between those.", "bonds_to_the_face": {"C–Mo": {"for_each_molecule": 3.2, "mean_Å": 2.39}, "O–Mo": {"for_each_molecule": 3.7, "mean_Å": 2.15}}, "heights_Å": [4.1, 4.1, 4.1, 4.8, 4.8, 7.1], "spacing_Å": 4.1, "hidden_share": 1.0, "widest_opening_Å": 0.2, "charge_e": -1.51, "dipole_e_Å": 1.04, "work_function_eV": 3.61}]}, "full_layer": {"criterion": "By our own criterion the layer is full once further molecules would each gain over 2.0 eV less than the first, on average. That is, roughly and within bounds of our own, how much more weakly a molecule could bind and still be taken up and stay at 200 °C.", "molecules": 5, "count_by_each_method_among_the_listed_coverages": {"r²SCAN+rVV10": 4, "rev-vdW-DF2": 4, "optB88-vdW": 5}}, "values": [{"quantity": "the energy of adding the first molecule", "eV": {"r²SCAN+rVV10": -3.29, "rev-vdW-DF2": -3.01, "optB88-vdW": -2.99, "RPBE": -1.15}, "agreement": "The slab's 3 methods with dispersion agree on the sign, and span 0.30 eV, or 9% of r²SCAN+rVV10's value. RPBE, without dispersion, has the same sign as r²SCAN+rVV10."}, {"quantity": "the mean energy of adding a molecule, up to the full layer", "eV": {"r²SCAN+rVV10": -2.81, "rev-vdW-DF2": -2.5, "optB88-vdW": -2.57, "RPBE": -0.38}, "agreement": "The slab's 3 methods with dispersion agree on the sign, and span 0.31 eV, or 11% of r²SCAN+rVV10's value. RPBE, without dispersion, has the same sign as r²SCAN+rVV10."}], "notes": ["On a 3×3 mesh of k-points, r²SCAN+rVV10 moves the first molecule's energy by -0.02 eV (0%).", "On a 3×3 mesh of k-points, r²SCAN+rVV10 moves the full layer's mean energy by +0.00 eV (0%)."], "structure": {"about": "The full layer as r²SCAN+rVV10 relaxed it, in Å, without the hydrogens on carbon. The vacuum lies along +z.", "cell_in_the_plane": [[12.96, 0.0], [-6.1, 11.86]], "molecules": ["C 5.88 4.81 15.83; C 5.13 4.96 14.52; O 4.91 6.35 14.23; C 3.77 4.31 14.49; C 3.83 2.84 14.61; C 3.30 2.28 15.90; O 5.14 2.40 14.28", "C 11.37 1.49 15.87; C 10.79 2.17 14.67; O 11.62 3.18 14.13; C 9.35 2.42 14.56; C 8.40 1.32 14.73; C 7.51 1.24 15.92; O 8.78 0.07 14.17", "C -0.38 5.12 15.87; C -0.51 5.96 14.61; O 0.78 6.56 14.35; C -1.52 7.05 14.70; C -2.96 6.75 14.62; C -3.81 7.01 15.84; O -3.29 5.47 14.08", "C -1.29 -2.38 15.89; C -0.69 -1.93 14.59; O -1.16 -0.68 14.20; C 0.79 -2.10 14.46; C 1.79 -1.02 14.52; C 2.79 -1.16 15.62; O 1.33 0.29 14.35", "C -0.49 10.62 16.82; C 0.44 10.04 15.79; O 0.27 10.31 14.53; C 1.41 9.18 16.30; C 2.36 8.41 15.66; C 3.14 7.42 16.46; O 2.56 8.48 14.38"], "atoms_of_the_face_that_they_are_bonded_to": "Mo 6.18 6.55 12.64; Mo 4.18 11.30 12.68; Mo 3.81 8.66 12.64; Mo 3.53 5.83 12.62; Mo 8.05 1.63 12.65; Mo 1.47 10.84 12.69; Mo 1.14 8.06 12.73; Mo 0.77 5.44 12.67; Mo 5.89 3.74 12.75; Mo 5.24 1.11 12.62; Mo -1.15 10.29 12.67; Mo -1.58 7.72 12.64; Mo -1.70 4.87 12.77; Mo 2.90 3.25 12.64; Mo 2.58 0.59 12.72; Mo -3.84 9.74 12.58; Mo 8.83 6.93 12.62; Mo 8.37 4.29 12.62; Mo 0.39 2.80 12.57; Mo -0.06 0.11 12.61; Mo 6.48 9.04 12.60; Mo 10.70 2.13 12.56"}, "notes_on_the_results": {"doubts": ["By r²SCAN+rVV10 at 250 °C a lone molecule is about 10^5 times likelier to begin with another reaction (scission of one of its C–H bonds). So this form may be reached only by further steps, which weren't calculated."]}, "run_times": ["search for a layer's packing with the learned potential PET-MAD and D3(BJ), 7 runs (102 to 186 atoms): 278 to 773 s each on 32 vCPUs (AMD EPYC, Intel Xeon).", "r²SCAN+rVV10 relaxation, with the learned potential PET-MAD choosing the steps, 5 runs (88 to 172 atoms): 124 to 927 s each on 16 vCPUs (AMD EPYC).", "r²SCAN+rVV10 single point, with a search for lower electronic states, 9 runs (88 to 172 atoms): 1,043 to 1,817 s each on 16 vCPUs (AMD EPYC).", "anneals by molecular dynamics, and relaxations with a learned potential, and not DFT, 6 runs (102 to 172 atoms): 105 to 171 s each on one shared H100.", "r²SCAN+rVV10 start of a relaxation, with the learned potential PET-MAD choosing the steps, 30 runs (102 to 172 atoms): 201 to 1,729 s each on 16 vCPUs (AMD EPYC, Intel Xeon).", "r²SCAN+rVV10 relaxation of a molecule in the DFT code, with the learned potential PET-MAD choosing the steps, 2 runs (2 to 15 atoms): 11 to 35 s each on 8 vCPUs (AMD EPYC).", "r²SCAN+rVV10 single point of a molecule in the DFT code, with a search for lower electronic states, 2 runs (2 to 15 atoms): 20 to 32 s each on 8 vCPUs (AMD EPYC).", "search for a layer's weakest molecule with the learned potential PET-MAD and D3(BJ) (158 atoms): 61 s on 16 vCPUs (Intel Xeon).", "rev-vdW-DF2 single point, with a search for lower electronic states, 8 runs (88 to 172 atoms): 608 to 1,299 s each on 16 vCPUs (AMD EPYC, Intel Xeon).", "optB88-vdW single point, with a search for lower electronic states, 8 runs (88 to 172 atoms): 589 to 1,090 s each on 16 vCPUs (AMD EPYC, Intel Xeon).", "RPBE single point, with a search for lower electronic states, 8 runs (88 to 172 atoms): 597 to 1,063 s each on 16 vCPUs (AMD EPYC).", "rev-vdW-DF2 single point of a molecule in the DFT code, with a search for lower electronic states, 2 runs (2 to 15 atoms): 18 to 20 s each on 8 vCPUs (AMD EPYC).", "optB88-vdW single point of a molecule in the DFT code, with a search for lower electronic states, 2 runs (2 to 15 atoms): 16 to 18 s each on 8 vCPUs (AMD EPYC).", "RPBE single point of a molecule in the DFT code, with a search for lower electronic states, 2 runs (2 to 15 atoms): 9 to 12 s each on 8 vCPUs (AMD EPYC).", "r²SCAN+rVV10 single point, with a search for lower electronic states, 3 runs (88 to 158 atoms): 889 to 1,440 s each on 32 vCPUs (Intel Xeon)."]}